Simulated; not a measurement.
{"property": "hyperfine couplings of a paramagnetic defect, as ESR and ENDOR would see them", "host": "4H-SiC", "formula": "SiC", "defect": "Au on a site of Si", "symbol": "Au_Si", "charge": -2, "spin_S": "1/2", "lies_on": "the hexagonal site of Si", "method": "Every coupling is calculated by DFT, and not measured, in the plane-wave PAW program VASP 6.6.1 (a patched build), with the tensors as in Szász, Hornos, Marsman and Gali (Phys. Rev. B 88, 075202). Each is under its method's name: the screened hybrid HSE06; DD-PBE0, an unscreened hybrid with a share of 1/ε∞ = 0.151 of exact exchange (with ε∞ from r²SCAN in our DFT code); the meta-GGA r²SCAN; or the GGA PBEsol. With less exact exchange a trapped carrier tends to spread further. The cell has 160 sites, on r²SCAN's lattice from our DFT code, with the Γ point alone, a cutoff of 400 eV and the PAW files Au, C and Si_GW. The starting structure and the spin came from an earlier search over sites, shapes and spins, in r²SCAN and HSE06 in our DFT code. HSE06 relaxed it at that spin, aiming at forces under 0.05 eV/Å. Each method was then made self-consistent at that one structure and spin, from HSE06's orbitals. To show the one k-point's error, which is probably smaller in the hybrids, PBEsol was also run on a 2×2×2 Monkhorst–Pack mesh. The contact term includes VASP's perturbative term for the core's polarisation at Au and C, which VASP finds with a GGA's potential in every method. It leaves out the frozen core's polarisation at Si. No quadrupole coupling is given for Au, as the field gradient there depends too much on the PAW file or on spin–orbit coupling. The calculation is scalar-relativistic, with no spin–orbit coupling, and so has no g shift and no orbital term. It has no vibrations either. Nuclear spins, moments and abundances are from EasySpin's table, after Stone (IAEA INDC(NDS)-0658 and 0650).", "lab_check": "For transition-metal guests' own nuclei, the method missed its check against 28 measured couplings: HSE06's median error in a coupling's size was 39%, with 8 within 30%. DD-PBE0's was 39%, r²SCAN's 51% and PBEsol's 48%. Even the 16 d³ and d⁵ ions of V to Fe, which have little orbital moment, were all too small in size in HSE06, by 30 to 57%. The 5 d⁷ and d⁸ ions of Co, Ni and Cu, whose orbital term is left out, were all too large, by 15 to 216%. For nuclei other than transition-metal guests' own, the method passed its check against 73 measured couplings of 45 centres: HSE06's median error in a coupling's size was 7%, with 65 within 30%. DD-PBE0's was 7%, r²SCAN's 10% and PBEsol's 19%. HSE06's median error in 16 measured quadrupole couplings' sizes was 8%, and 58 of 71 centres had the point group of their source's model. Signs weren't checked, and many of the measured values were read from abstracts or from others' tables. Another 8 measured centres have no finished calculation.", "known_error": "In tests in HSE06 on a few centres, the largest coupling of the atom with the most spin changed by up to 7% in a cell twice as large (5 centres, in SiC, AlN, Si₃N₄ and HfO₂), by up to 3% with a higher cutoff and finer grids (9 centres), and by under 1% when relaxed further (10). In the first two of those tests, weaker couplings changed by up to 11% and 6%. All of those were at the Γ point. For five more centres in smaller cells of InGaZnO₄, In₂O₃ and ZnO, three of them at a mean-value point, the higher cutoff and finer grids changed none by over 4%. In narrower gaps the spin reaches further, and the errors are larger: for Se⁺ in Si, in PBEsol, 512 sites on a mesh changed the nearest Si's coupling by about 20%, and a weaker one by over a factor of two. Each PAW file was tested on a few small radicals or free ions, against all-electron X2C in PySCF in the same functional, with the coupling's operator by our own code. Each isotope below has VASP's error in a for the worst test with s-like spin, and for the worst with pure p or d spin, whose a comes from polarisation alone, where there was such a test. Those errors are percentages of the all-electron HSE06 value, and a positive one lies on the side away from zero. With p or d spin, much of r²SCAN's and PBEsol's difference from HSE06 in a is this error in the core's treatment, so b and the atoms' spins compare the functionals more fairly. The field gradients weren't tested in that way. Quadrupole couplings of B, Zn, Ga, Ge and In may be somewhat off. Searching 47 defects again, with three times the random moves, found a state that was over 0.1 eV lower at 5 of their 154 stable charges (3%), all in oxides.", "definitions": "Couplings are for H = S·A·I, with the state's whole spin S, and include the sign of the isotope's magnetic moment. The isotropic part a is the contact term. The axial part b is half of the dipolar principal value of largest size, so an axial tensor has a + 2b along its axis and a − b across it. At g = 2, 28.0 MHz splits a line by 1 mT. Vzz is the electric field gradient's principal value of largest size, and η is |Vxx − Vyy|/|Vzz|. In the methods other than HSE06, b and Vzz are from the principal values whose axes lie nearest to HSE06's. An atom's spin is the net spin, in electrons, of all the space that is nearer to it than to any other atom, so a vacancy's is shared among its neighbours. The parts by angular momentum are those within its PAW sphere, which misses much of a diffuse orbital and can take in some of a neighbour's. Places are in Å from the defect's middle. They and the axes are in the Cartesian frame of the primitive cell below. A small v is a vacancy.", "notes": ["Spin lies in the d shell of Au. Except in high-spin d⁵ and octahedral d³, the missing orbital term can change its couplings by up to a factor of three, or even their sign."], "structure_in_HSE06": {"in_words": "One Au lies on a 4-fold site of Si, with 4 C at 2.14 to 2.17 Å.", "atoms_as_element_x_y_z_spin": ["Au 0.00 0.00 0.00 0.25", "C 0.06 2.01 -0.73 0.23", "C 1.78 -0.96 -0.72 0.23", "C -1.75 -1.02 -0.72 0.01", "C 0.03 0.00 2.17 0.01"]}, "spin_on_all_atoms_by_element": {"HSE06": {"Au": 0.25, "C": 0.67, "Si": 0.09}, "DD-PBE0": {"Au": 0.24, "C": 0.66, "Si": 0.1}, "r²SCAN": {"Au": 0.24, "C": 0.68, "Si": 0.08}, "PBEsol": {"Au": 0.22, "C": 0.66, "Si": 0.12}, "PBEsol on the mesh": {"Au": 0.23, "C": 0.64, "Si": 0.13}}, "isotopes": {"¹⁹⁷Au": {"I": "3/2", "γ/2π_MHz/T": 0.741, "Q_barn": 0.547, "natural_abundance_percent": 100.0, "tests_on_radicals": {"with pure d spin": {"all_electron_a_in_HSE06_MHz": -179, "VASP's_error_percent": {"HSE06": -9, "PBEsol": 14}}, "with s-like spin": {"all_electron_a_in_HSE06_MHz": 2786, "VASP's_error_percent": {"HSE06": 5, "r²SCAN": 8, "PBEsol": 12}}, "VASP's_error_in_b_in_HSE06_percent": 25}}, "¹³C": {"I": "1/2", "γ/2π_MHz/T": 10.708, "natural_abundance_percent": 1.07, "tests_on_radicals": {"with s-like spin": {"all_electron_a_in_HSE06_MHz": 288, "VASP's_error_percent": {"HSE06": 1, "r²SCAN": 9, "PBEsol": 5}}, "with pure p spin": {"all_electron_a_in_HSE06_MHz": 83.2, "VASP's_error_percent": {"HSE06": 5, "r²SCAN": 40, "PBEsol": 19}}, "VASP's_error_in_b_in_HSE06_percent": 3}}, "²⁹Si": {"I": "1/2", "γ/2π_MHz/T": -8.465, "natural_abundance_percent": 4.6832, "tests_on_radicals": {"with s-like spin": {"all_electron_a_in_HSE06_MHz": -416, "VASP's_error_percent": {"HSE06": 1, "r²SCAN": -5, "PBEsol": 2}}, "with pure p spin": {"all_electron_a_in_HSE06_MHz": -145, "VASP's_error_percent": {"HSE06": 3, "r²SCAN": -15, "PBEsol": 8}}, "VASP's_error_in_b_in_HSE06_percent": -1}}}, "about_the_shells": "No symmetry was imposed on the runs. The approximate point group has those of the crystal's operations that keep the nearby atoms within 0.07 Å (0.2 Å in a flexible network, if its bonds match), and the main spins and their couplings within 15%, in HSE06 or on a mesh if one was run. Spins and tensors are averaged over it, since the supercell and its k-point often have less symmetry than the defect. Where they split like nuclei by more than that, the group found is too low. A shell is the nuclei of one element that lie about as far from the defect's middle and whose principal values match within about 5% of the largest, by symmetry or by chance. Its values are their mean, and its place, neighbours and axis are those of one of them. Only the defect's own atoms, those with the most spin and the most strongly coupled are given, and none that lies nearly as close to the defect's image in the next cell. The values are for one frozen structure, whose spin can be gathered on fewer atoms than ESR finds. A real centre that hops or tunnels between like distortions shows their average, and one on another of the host's sites may differ.", "approximate_point_group": "Cs", "shells": [{"nucleus": "¹⁹⁷Au", "count": 1, "role": "the defect's own and the one with the most spin in HSE06", "place_Å": "0.00 0.00 0.00", "neighbours": "4 C at 2.14 to 2.17 Å", "spin_on_each_atom": {"HSE06": 0.249, "DD-PBE0": 0.243, "r²SCAN": 0.239, "PBEsol": 0.224, "PBEsol on the mesh": 0.23}, "spin_in_its_sphere_in_HSE06": {"s": -0.005, "p": 0.075, "d": 0.154}, "isotropic_a_MHz": {"HSE06": -65.1, "DD-PBE0": -54.5, "r²SCAN": -56.5, "PBEsol": -29.9, "PBEsol on the mesh": -28.4}, "core's_part_of_a_in_HSE06_MHz": -25.1, "axial_b_MHz": {"HSE06": 20.7, "DD-PBE0": 20.2, "r²SCAN": 19.9, "PBEsol": 18.9, "PBEsol on the mesh": 18.3}, "principal_values_in_HSE06_MHz": [-96.6, -74.9, -23.7], "axis_of_b_in_HSE06": "-0.50 0.87 0.00"}, {"nucleus": "¹³C", "count": 2, "place_Å": "1.78 -0.96 -0.72", "from_the_nearest_atom_with_the_most_spin_Å": 2.14, "neighbours": "3 Si at 1.81 to 1.84 Å and 1 Au at 2.14 Å", "spin_on_each_atom": {"HSE06": 0.232, "DD-PBE0": 0.224, "r²SCAN": 0.23, "PBEsol": 0.206, "PBEsol on the mesh": 0.196}, "spin_in_its_sphere_in_HSE06": {"s": 0.008, "p": 0.127}, "isotropic_a_MHz": {"HSE06": 29.8, "DD-PBE0": 24.9, "r²SCAN": 40.8, "PBEsol": 18.1, "PBEsol on the mesh": 19.7}, "core's_part_of_a_in_HSE06_MHz": -26.5, "axial_b_MHz": {"HSE06": 22.7, "DD-PBE0": 22.0, "r²SCAN": 23.1, "PBEsol": 19.8, "PBEsol on the mesh": 18.5}, "principal_values_in_HSE06_MHz": [75.2, 7.4, 6.8], "axis_of_b_in_HSE06": "0.73 -0.65 -0.21"}, {"nucleus": "¹³C", "count": 2, "place_Å": "3.11 -3.56 -0.62", "from_the_nearest_atom_with_the_most_spin_Å": 4.76, "neighbours": "4 Si at 1.87 to 1.90 Å", "spin_on_each_atom": {"HSE06": 0.043, "DD-PBE0": 0.045, "r²SCAN": 0.046, "PBEsol": 0.048, "PBEsol on the mesh": 0.038}, "spin_in_its_sphere_in_HSE06": {"s": 0.003, "p": 0.027}, "isotropic_a_MHz": {"PBEsol": 12.1, "PBEsol on the mesh": 20.9}, "core's_part_of_a_in_HSE06_MHz": -5.61, "axial_b_MHz": {"HSE06": 5.12, "DD-PBE0": 5.25, "r²SCAN": 5.44, "PBEsol": 5.51, "PBEsol on the mesh": 3.71}, "principal_values_in_HSE06_MHz": [23.9, 8.62, 8.54], "axis_of_b_in_HSE06": "-0.64 0.75 0.13"}, {"nucleus": "²⁹Si", "count": 2, "caution": "Some of these results are doubtful; see the notes after them.", "place_Å": "1.57 -2.64 0.01", "from_the_nearest_atom_with_the_most_spin_Å": 3.07, "neighbours": "4 C at 1.84 to 1.90 Å", "spin_on_each_atom": {"HSE06": 0.019, "DD-PBE0": 0.021, "r²SCAN": 0.018, "PBEsol": 0.023, "PBEsol on the mesh": 0.026}, "spin_in_its_sphere_in_HSE06": {"s": -0.002, "p": -0.003, "d": 0.011}, "isotropic_a_MHz": {"HSE06": 18.6, "DD-PBE0": 16.5, "r²SCAN": 17.1, "PBEsol": 11.1, "PBEsol on the mesh": 2.68}, "axial_b_MHz": {"HSE06": -0.61, "DD-PBE0": -0.61, "r²SCAN": -0.55, "PBEsol": -0.63, "PBEsol on the mesh": -0.53}, "principal_values_in_HSE06_MHz": [19.4, 19.0, 17.4], "axis_of_b_in_HSE06": "0.27 0.80 -0.53", "notes_on_the_results": {"caution": ["Between the one k-point and the mesh, PBEsol differs by over a third in this shell's largest hyperfine coupling, so every method is rough there."]}}, {"nucleus": "²⁹Si", "count": 2, "place_Å": "-3.07 -0.02 0.00", "from_the_nearest_atom_with_the_most_spin_Å": 3.07, "neighbours": "4 C at 1.80 to 1.91 Å", "spin_on_each_atom": {"HSE06": 0.008, "DD-PBE0": 0.009, "r²SCAN": 0.008, "PBEsol": 0.01, "PBEsol on the mesh": 0.01}, "spin_in_its_sphere_in_HSE06": {"s": 0.001, "p": 0.001, "d": 0.002}, "isotropic_a_MHz": {"HSE06": -12.8, "PBEsol": -13.6, "PBEsol on the mesh": -13.4}, "axial_b_MHz": {"HSE06": -0.62, "DD-PBE0": -0.61, "r²SCAN": -0.67, "PBEsol": -0.6, "PBEsol on the mesh": -0.65}, "principal_values_in_HSE06_MHz": [-14.1, -12.3, -12.2], "axis_of_b_in_HSE06": "0.62 -0.51 -0.60"}, {"nucleus": "²⁹Si", "count": 4, "place_Å": "1.58 -0.88 -2.52", "from_the_nearest_atom_with_the_most_spin_Å": 3.1, "neighbours": "4 C at 1.82 to 1.90 Å", "spin_on_each_atom": {"HSE06": 0.002, "DD-PBE0": 0.003, "r²SCAN": 0.002, "PBEsol": 0.005, "PBEsol on the mesh": 0.004}, "spin_in_its_sphere_in_HSE06": {"s": -0.001, "p": -0.003, "d": 0.004}, "isotropic_a_MHz": {"HSE06": 12.1, "DD-PBE0": 10.8, "r²SCAN": 12.1, "PBEsol": 8.48, "PBEsol on the mesh": 7.88}, "axial_b_MHz": {"HSE06": -0.28, "DD-PBE0": -0.27, "r²SCAN": -0.33, "PBEsol": -0.25, "PBEsol on the mesh": -0.21}, "principal_values_in_HSE06_MHz": [12.6, 12.1, 11.5]}, {"nucleus": "²⁹Si", "count": 2, "place_Å": "1.56 -0.87 2.56", "from_the_nearest_atom_with_the_most_spin_Å": 3.12, "neighbours": "4 C at 1.80 to 1.90 Å", "spin_on_each_atom": {"HSE06": 0.005, "DD-PBE0": 0.005, "r²SCAN": 0.005, "PBEsol": 0.005, "PBEsol on the mesh": 0.006}, "spin_in_its_sphere_in_HSE06": {"s": 0.001, "p": 0.002, "d": 0.001}, "isotropic_a_MHz": {"HSE06": -10.0, "DD-PBE0": -10.1, "r²SCAN": -10.5, "PBEsol": -10.1, "PBEsol on the mesh": -9.29}, "axial_b_MHz": {"HSE06": -0.76, "DD-PBE0": -0.76, "r²SCAN": -0.79, "PBEsol": -0.77, "PBEsol on the mesh": -0.87}, "principal_values_in_HSE06_MHz": [-11.5, -9.51, -9.0], "axis_of_b_in_HSE06": "0.94 -0.31 0.15"}, {"nucleus": "¹³C", "count": 4, "place_Å": "3.12 -1.78 -3.17", "from_the_nearest_atom_with_the_most_spin_Å": 4.79, "neighbours": "4 Si at 1.87 to 1.90 Å", "spin_on_each_atom": {"HSE06": 0.01, "DD-PBE0": 0.011, "r²SCAN": 0.011, "PBEsol": 0.012, "PBEsol on the mesh": 0.013}, "spin_in_its_sphere_in_HSE06": {"s": 0.001, "p": 0.005}, "isotropic_a_MHz": {"HSE06": 4.76, "DD-PBE0": 4.67, "r²SCAN": 5.5, "PBEsol": 4.44, "PBEsol on the mesh": 4.57}, "core's_part_of_a_in_HSE06_MHz": -1.06, "axial_b_MHz": {"HSE06": 1.18, "DD-PBE0": 1.22, "r²SCAN": 1.3, "PBEsol": 1.32, "PBEsol on the mesh": 1.44}, "principal_values_in_HSE06_MHz": [7.12, 3.68, 3.48], "axis_of_b_in_HSE06": "0.70 -0.44 -0.56"}], "agreement_between_methods": {"about": "Each is against HSE06. The overlap is 1 − Σ|s − s′|/Σ(|s| + |s′|) over all atoms, and is 1 where their spins are the same. The counts and the mean are over the shells above that have a principal value of 5 MHz or more in HSE06, and the mean is of the changes' sizes, in the principal value whose axis lies nearest to that of HSE06's largest.", "DD-PBE0": {"overlap_of_the_atoms'_spins": 0.98, "shells_with_the_same_sign_of_a": "8 of 8", "same_strongest_shell": true, "mean_change_in_the_largest_principal_value_percent": 6}, "r²SCAN": {"overlap_of_the_atoms'_spins": 0.98, "shells_with_the_same_sign_of_a": "8 of 8", "same_strongest_shell": false, "mean_change_in_the_largest_principal_value_percent": 10}, "PBEsol": {"overlap_of_the_atoms'_spins": 0.92, "shells_with_the_same_sign_of_a": "8 of 8", "same_strongest_shell": true, "mean_change_in_the_largest_principal_value_percent": 18}}, "host_crystal": {"space_group": "P6_3mc", "primitive_cell_Å": ["3.0779 0.0000 0.0000", "-1.5390 2.6655 0.0000", "0.0000 0.0000 10.0772"], "supercell_matrix": [[0, 4, 0], [2, -1, -1], [-5, -2, 0]], "nearest_image_Å": 12.3}, "run_times": ["a rough start in PBEsol or PBEsol+U, an HSE06 relaxation, and the couplings in HSE06 and then in the three other methods, and in PBEsol on a mesh, in VASP (160 atoms): 2,473 s on 16 vCPUs (Intel Xeon)."]}